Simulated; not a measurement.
{"formula": "Ag2NiScF7", "space_group": "Imm2", "property": "Raman spectrum", "method": {"name": "harmonic modes at Γ, from force constants by displacements in r²SCAN+U, and Born charges and Raman tensors by perturbation theory in PBEsol, with Placzek's formula for a powder's areas at 532 nm and 300 K, off resonance", "program": "The DFT code, with our own scripts for the modes, their symmetries and their areas", "known_error": "In our tests on 11 magnets with a gap, ten of them with a U, half of 62 measured Raman lines were met within 1.2%, and nine in ten within 3.8%."}, "notes": ["Strongest means of largest area. Widths aren't calculated, and a narrow line may stand taller.", "At third order the DFT code takes a magnet only in a GGA without a U, whose gap is usually far too narrow, and the response may then be several times too large. So the lines' areas, the permittivity and any longitudinal frequency are unsettled, and nothing that rests on them counts as a value.", "Only a few kinds of bond are examined in naming a mode's motion, so it may also stretch others.", "Scattering by magnons is left out.", "Wavevectors q are in the reciprocal axes of the conventional cell. After ≡ comes the shortest equivalent one.", "The remaining notes are on the crystal's structure and ground state.", "In our tests on five chlorides and bromides, the gap in r²SCAN with a U was up to 1.5 eV too narrow. We have tested no fluoride, whose gap may be several eV too narrow.", "r²SCAN+U can choose the wrong magnetic order, or give one to a crystal that really has none."], "caution": "Some of these results are doubtful; see the notes after them.", "structure": {"cell": {"a": 7.432, "b": 10.525, "c": 7.778}, "sites": [["Ag", "4c", 0.2421, 0, 0], ["Ag", "4d", 0, 0.2658, 0.2105], ["Ni", "4c", 0.2481, 0, 0.4618], ["Sc", "4d", 0, 0.2481, 0.7148], ["F", "2a", 0, 0, 0.371], ["F", "2b", 0, 0.5, 0.0482], ["F", "4d", 0, 0.1545, 0.944], ["F", "4d", 0, 0.3487, 0.4907], ["F", "8e", 0.1978, 0.1325, 0.6392], ["F", "8e", 0.1999, 0.3666, 0.7848]], "relaxed_in": "r²SCAN+U (U = 2.4 eV on Ni)", "starting_structure": "a calculated one from the Materials Cloud three-dimensional crystals database, as copied in the data set Massive Atomic Diversity"}, "values": {"lines_allowed_by_symmetry": 63, "strongest_line_cm-1": null, "strongest_line_percent_of_area": null, "strongest_line_efficiency_1e-9_per_cm_per_sr": null, "total_efficiency_1e-9_per_cm_per_sr": null, "lines": [{"frequency_cm-1": 2, "symmetry": "A2", "area_percent_of_strongest": null, "kinetic_energy_and_motion": "F 95%"}, {"frequency_cm-1": 25, "symmetry": "B2", "area_percent_of_strongest": null, "kinetic_energy_and_motion": "Ag 85%"}, {"frequency_cm-1": 25, "symmetry": "B1", "area_percent_of_strongest": null, "kinetic_energy_and_motion": "Ag 95%"}, {"frequency_cm-1": 26, "symmetry": "A1", "area_percent_of_strongest": null, "kinetic_energy_and_motion": "Ag 95%"}, {"frequency_cm-1": 49, "symmetry": "A1", "area_percent_of_strongest": null, "kinetic_energy_and_motion": "Ag 80%"}, {"frequency_cm-1": 55, "symmetry": "A2", "area_percent_of_strongest": null, "kinetic_energy_and_motion": "Ag 75%, F 17%"}, {"frequency_cm-1": 59, "symmetry": "B2", "area_percent_of_strongest": null, "kinetic_energy_and_motion": "Ag 65%, Sc 17%, F 16%"}, {"frequency_cm-1": 63, "symmetry": "B1", "area_percent_of_strongest": null, "kinetic_energy_and_motion": "Ag 86%"}, {"frequency_cm-1": 63, "symmetry": "A2", "area_percent_of_strongest": null, "kinetic_energy_and_motion": "Ag 94%"}, {"frequency_cm-1": 64, "symmetry": "A1", "area_percent_of_strongest": null, "kinetic_energy_and_motion": "Ag 78%, F 15%"}, {"frequency_cm-1": 68, "symmetry": "B2", "area_percent_of_strongest": null, "kinetic_energy_and_motion": "Ag 49%, F 32%, Ni 15%"}, {"frequency_cm-1": 85, "symmetry": "B2", "area_percent_of_strongest": null, "kinetic_energy_and_motion": "F 94%"}, {"frequency_cm-1": 92, "symmetry": "A1", "area_percent_of_strongest": null, "kinetic_energy_and_motion": "Ag 48%, F 27%, Ni 19%"}, {"frequency_cm-1": 99, "symmetry": "B1", "area_percent_of_strongest": null, "kinetic_energy_and_motion": "Ag 47%, F 26%, Ni 26%"}, {"frequency_cm-1": 106, "symmetry": "B1", "area_percent_of_strongest": null, "kinetic_energy_and_motion": "F 60%, Ni 26%"}, {"frequency_cm-1": 114, "symmetry": "B2", "area_percent_of_strongest": null, "kinetic_energy_and_motion": "F 100%"}, {"frequency_cm-1": 138, "symmetry": "B2", "area_percent_of_strongest": null, "kinetic_energy_and_motion": "F 71%, Ag 20%"}, {"frequency_cm-1": 138, "symmetry": "A2", "area_percent_of_strongest": null, "kinetic_energy_and_motion": "F 37%, Ni 33%, Sc 18%"}, {"frequency_cm-1": 142, "symmetry": "B1", "area_percent_of_strongest": null, "kinetic_energy_and_motion": "F 97%"}, {"frequency_cm-1": 143, "symmetry": "A1", "area_percent_of_strongest": null, "kinetic_energy_and_motion": "F 74%"}, {"frequency_cm-1": 147, "symmetry": "A2", "area_percent_of_strongest": null, "kinetic_energy_and_motion": "F 94%"}, {"frequency_cm-1": 150, "symmetry": "A1", "area_percent_of_strongest": null, "kinetic_energy_and_motion": "F 72%"}, {"frequency_cm-1": 154, "symmetry": "A1", "area_percent_of_strongest": null, "kinetic_energy_and_motion": "F 61%, Sc 18%"}, {"frequency_cm-1": 157, "symmetry": "A2", "area_percent_of_strongest": null, "kinetic_energy_and_motion": "F 90%"}, {"frequency_cm-1": 173, "symmetry": "A2", "area_percent_of_strongest": null, "kinetic_energy_and_motion": "F 83%"}, {"frequency_cm-1": 174, "symmetry": "B2", "area_percent_of_strongest": null, "kinetic_energy_and_motion": "F 84%"}, {"frequency_cm-1": 175, "symmetry": "B1", "area_percent_of_strongest": null, "kinetic_energy_and_motion": "F 63%, Ni 22%"}, {"frequency_cm-1": 181, "symmetry": "A1", "area_percent_of_strongest": null, "kinetic_energy_and_motion": "F 99%"}, {"frequency_cm-1": 184, "symmetry": "B2", "area_percent_of_strongest": null, "kinetic_energy_and_motion": "F 63%, Sc 28%"}, {"frequency_cm-1": 188, "symmetry": "B1", "area_percent_of_strongest": null, "kinetic_energy_and_motion": "F 94%"}, {"frequency_cm-1": 192, "symmetry": "B2", "area_percent_of_strongest": null, "kinetic_energy_and_motion": "F 100%"}, {"frequency_cm-1": 195, "symmetry": "A2", "area_percent_of_strongest": null, "kinetic_energy_and_motion": "F 87%"}, {"frequency_cm-1": 196, "symmetry": "B1", "area_percent_of_strongest": null, "kinetic_energy_and_motion": "F 55%, Ni 32%"}, {"frequency_cm-1": 202, "symmetry": "A1", "area_percent_of_strongest": null, "kinetic_energy_and_motion": "F 72%, Sc 17%"}, {"frequency_cm-1": 205, "symmetry": "A2", "area_percent_of_strongest": null, "kinetic_energy_and_motion": "F 90%"}, {"frequency_cm-1": 211, "symmetry": "B1", "area_percent_of_strongest": null, "kinetic_energy_and_motion": "F 77%"}, {"frequency_cm-1": 227, "symmetry": "B2", "area_percent_of_strongest": null, "kinetic_energy_and_motion": "F 96%"}, {"frequency_cm-1": 236, "symmetry": "A1", "area_percent_of_strongest": null, "kinetic_energy_and_motion": "F 71%"}, {"frequency_cm-1": 251, "symmetry": "B2", "area_percent_of_strongest": null, "kinetic_energy_and_motion": "F 58%, Sc 24%"}, {"frequency_cm-1": 258, "symmetry": "A1", "area_percent_of_strongest": null, "kinetic_energy_and_motion": "F 88%"}, {"frequency_cm-1": 271, "symmetry": "B1", "area_percent_of_strongest": null, "kinetic_energy_and_motion": "F 100%"}, {"frequency_cm-1": 274, "symmetry": "A1", "area_percent_of_strongest": null, "kinetic_energy_and_motion": "F 96%"}, {"frequency_cm-1": 289, "symmetry": "B2", "area_percent_of_strongest": null, "kinetic_energy_and_motion": "F 99%"}, {"frequency_cm-1": 291, "symmetry": "A1", "area_percent_of_strongest": null, "kinetic_energy_and_motion": "F 100%"}, {"frequency_cm-1": 329, "symmetry": "A1", "area_percent_of_strongest": null, "kinetic_energy_and_motion": "Ni 62%, F 21%, Sc 17%; stretches Ni–F"}, {"frequency_cm-1": 337, "symmetry": "B2", "area_percent_of_strongest": null, "kinetic_energy_and_motion": "Ni 49%, Sc 27%, F 24%; stretches Ni–F"}, {"frequency_cm-1": 354, "symmetry": "A1", "area_percent_of_strongest": null, "kinetic_energy_and_motion": "Ni 55%, F 32%; stretches Ni–F"}, {"frequency_cm-1": 366, "symmetry": "B1", "area_percent_of_strongest": null, "kinetic_energy_and_motion": "Ni 36%, F 32%, Sc 32%; stretches Ni–F"}, {"frequency_cm-1": 370, "symmetry": "A2", "area_percent_of_strongest": null, "kinetic_energy_and_motion": "Ni 34%, F 33%, Sc 32%; stretches Ni–F"}, {"frequency_cm-1": 379, "symmetry": "B2", "area_percent_of_strongest": null, "kinetic_energy_and_motion": "F 100%; stretches Sc–F"}, {"frequency_cm-1": 399, "symmetry": "A1", "area_percent_of_strongest": null, "kinetic_energy_and_motion": "F 100%; stretches Sc–F"}, {"frequency_cm-1": 401, "symmetry": "B1", "area_percent_of_strongest": null, "kinetic_energy_and_motion": "F 100%; stretches Ni–F"}, {"frequency_cm-1": 412, "symmetry": "B2", "area_percent_of_strongest": null, "kinetic_energy_and_motion": "F 55%, Sc 45%; stretches Sc–F"}, {"frequency_cm-1": 416, "symmetry": "A1", "area_percent_of_strongest": null, "kinetic_energy_and_motion": "F 59%, Sc 41%; stretches Sc–F"}, {"frequency_cm-1": 433, "symmetry": "A2", "area_percent_of_strongest": null, "kinetic_energy_and_motion": "F 100%; stretches Sc–F and Ni–F"}, {"frequency_cm-1": 462, "symmetry": "B1", "area_percent_of_strongest": null, "kinetic_energy_and_motion": "F 78%, Ni 17%; stretches Ni–F"}, {"frequency_cm-1": 484, "symmetry": "B2", "area_percent_of_strongest": null, "kinetic_energy_and_motion": "F 71%, Sc 28%; stretches Sc–F"}, {"frequency_cm-1": 489, "symmetry": "A1", "area_percent_of_strongest": null, "kinetic_energy_and_motion": "F 70%, Sc 29%; stretches Sc–F"}, {"frequency_cm-1": 501, "symmetry": "A2", "area_percent_of_strongest": null, "kinetic_energy_and_motion": "F 69%, Sc 30%; stretches Sc–F"}, {"frequency_cm-1": 512, "symmetry": "B1", "area_percent_of_strongest": null, "kinetic_energy_and_motion": "F 75%, Sc 22%; stretches Sc–F and Ni–F"}, {"frequency_cm-1": 534, "symmetry": "B2", "area_percent_of_strongest": null, "kinetic_energy_and_motion": "F 99%; stretches Sc–F and Ni–F"}, {"frequency_cm-1": 541, "symmetry": "B1", "area_percent_of_strongest": null, "kinetic_energy_and_motion": "F 99%; stretches Ni–F"}, {"frequency_cm-1": 561, "symmetry": "A1", "area_percent_of_strongest": null, "kinetic_energy_and_motion": "F 100%; stretches Sc–F and Ni–F"}], "optical_modes_by_where_symmetry_allows_them": {"Raman": "12A2", "Raman and infrared": "19A1 + 15B1 + 17B2"}, "mean_electronic_permittivity_in_PBEsol": null}, "ground_state": {"method": "r²SCAN+U", "program": "dft", "energy_above_hull_meV_per_atom": 13, "magnetic_order": "antiferromagnetic"}, "notes_on_the_results": {"notes": ["Its lines under 50 cm⁻¹ aren't counted among the strongest, in the shares or in the efficiencies. They lie close to the laser's own line, and their areas go nearly as the inverse square of an unsure frequency. As calculated, and in percent of the strongest line above 50 cm⁻¹, those areas are 314 at 2, 3 at 25, under 1 at 25, 14 at 26 and 2 at 49 cm⁻¹.", "By the unsettled areas, the line of largest area above 50 cm⁻¹, at 181 cm⁻¹ and of symmetry A1, has an efficiency of 93.3 × 10⁻⁹ per cm and steradian, and 28% of the area of all the transverse lines above 50 cm⁻¹. Together, they have 338 × 10⁻⁹ per cm and steradian.", "The line at 561 cm⁻¹ is 75% as strong as the strongest, so the calculation's error could make them change places.", "In the vibration at 181 cm⁻¹, with the largest move of an atom taken as 0.1 Å, the first-order changes of length include −0.01 to +0.03 Å for Ni–F (1.97 to 2.00 Å long, and changing most at 1.99) and −0.04 to +0.04 Å for Ag–F (2.35 to 2.77 Å long, and changing most at 2.77).", "For the three strongest lines above 50 cm⁻¹ by the unsettled areas, the sites with at least 15% of the kinetic energy are: F1 (33%), F2 (30%) and F6 (20%) in the A1 line at 181 cm⁻¹; F5 (55%) and F6 (38%) in the A1 line at 561 cm⁻¹; F6 (65%) and F3 (18%) in the A2 line at 147 cm⁻¹. An element's sites are numbered in the structure's order.", "With a least direct gap of only 1.12 eV in PBEsol, the Raman strengths are rough, and in our test a gap of 1.2 eV gave ZnO the wrong strongest line. They grow fast as a gap narrows, so any error in the gap shows in them, and a laser of 2.33 eV that is near the real gap, or above it, gives other strengths, by resonance.", "The lowest frequency is too near zero to tell whether the crystal would distort, since for such a vibration a real one under 20 cm⁻¹ can't be told from an imaginary one.", "Polar modes are given at their transverse frequencies, with only the Raman area that is scattered within about 15 cm⁻¹ of those. Their longitudinal and oblique waves scatter at other frequencies, up to 574 cm⁻¹, and are left out of the lines, the total and the shares.", "Its harmonic spectrum, by frozen waves, has a mode of 27i cm⁻¹ at the zone-boundary point q = (0, 0, 1) ≡ (0, 1, 0), so the crystal may distort at 0 K, and all of this is for the undistorted structure."]}, "run_times": {"this_property": ["r²SCAN+U finite-difference Γ-point phonons with their ground state (22 atoms, 48 k-points, spin-polarised): 78 min on 16 vCPUs (AMD EPYC).", "PBEsol single point, 3 runs (22 atoms, spin-polarised): from 32 s (3×3×3 k-mesh) to 59 s (48 k-points) on 4 vCPUs (Intel Xeon), summing to 2.1 min.", "PBEsol single point (22 atoms, 5×5×5 k-mesh, spin-polarised): 54 s on 16 vCPUs (Intel Xeon).", "PBEsol DFPT Raman tensors and χ⁽²⁾ with their ground state (22 atoms, 3×3×3 k-mesh, 4×4×4 k-mesh for the field's response in a reduced basis, spin-polarised): 31 min on 16 vCPUs (Intel Xeon).", "PBEsol DFPT permittivity and Born charges with their ground state (22 atoms, 48 k-points, further k-points of its own for the field's response, spin-polarised): 2.4 min on 16 vCPUs (Intel Xeon).", "PBEsol single point with band energies, 2 runs (22 atoms, 5×5×5 k-mesh, spin-polarised): 21 s (bands at 5 k-points) and 60 s (bands at 76 k-points) on 16 vCPUs (Intel Xeon).", "Together these used 30 vCPU-hours."]}}